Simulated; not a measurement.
{"material": "amorphous SiO₂/largely crystalline HfO₂ with an oxide layer of 75% Gd and 25% Ca", "family": "dipole layers between amorphous silica and largely crystalline hafnia", "design": {"dopant": "Gd", "codopant": "Ca", "share": 25}, "added_cations_1e14_per_cm2": {"Ca": 1.81, "Gd": 5.44}, "method": "Learned potentials made this structure. NEP89 quenched the two films, and PET-MAD relaxed them, and then, with every mass set to 25 u, melted the middle of the stack at 5000 K, held it at 3200 K for 4.5 ps, cooled it to 1400 K in 9 ps and then to 100 K, and relaxed it. r²SCAN in VASP at 420 eV (PAW, Γ point, dipole correction) then relaxed it for up to 12 steps, towards 0.12 eV/Å. Atoms tagged 0 stayed where the potentials put them, and those tagged 2 moved as one body. A threshold shift is the vacuum step of a blank, which is the same stack with a layer of HfO₂, less this stack's. The learned potential is poor for open 4f shells, so it melted Y in place of Gd, and only the DFT relaxation tells the two apart. There Gd is trivalent, with its 4f electrons held in the core, so their levels are left out of the gap. Our DFT code has no PAW file of Eu, Gd or Yb with 4f in the core, so VASP calculated these cells. The undoped ones are our DFT code's.", "check_against_measurements": "This method missed its check: for six elements, differences between mean shifts were 0.32 V off, where 0.25 was allowed and predicting no change gives 0.44. That supports a large change's direction, and not its size. The other quantities are unchecked. No measured shift was compared for Ca. Measured with Gd alone, in other stacks: about −0.35 V from a cap of unknown dose, though +0.11 V without the gate's silicon overlayer (Caraveo-Frescas et al., Applied Physics Letters, 2012).", "limits": "There is no silicon channel, gate metal or fixed charge, and the layer was put at the interface by hand. The potentials have no explicit long-range electrostatics. PET-MAD's energies favour large dipoles more than r²SCAN's do, so it probably exaggerates differences between layers. The slab's free faces can set its gap. The melt's height is fixed by an assumed volume for each oxide, which the added thickness mostly repeats.", "note": "This is one small glass. Its step scatters from glass to glass by 0.6 to 1.2 V, depending on the layer, so only the mean of many is a prediction. A state's shares are of its weight inside VASP's PAW spheres, and another division would give other shares.", "zero_of_the_shifts": "The blank only adds HfO₂ to HfO₂, which should shift nothing, yet its vacuum step lies 0.26 ± 0.05 V from that of the stack with no layer, for an unknown cause. So the zero of these shifts is unsure by about that much, and those from the blank were mostly more negative than the measured ones.", "threshold_shift_of_all_cells_V": {"mean": -0.67, "standard_error": 0.079, "cells": 127, "mean_from_the_stack_with_no_layer": -0.409}, "r2SCAN": {"vacuum_step_hafnia_less_silica_eV": -0.643, "slab_gap_eV": 4.091, "highest_filled_state_shares": {"O": 0.94, "Si": 0.0, "Hf": 0.06, "Gd": 0.0, "Ca": 0.0}, "lowest_empty_state_shares": {"O": 0.18, "Si": 0.0, "Hf": 0.52, "Gd": 0.29, "Ca": 0.01}, "threshold_shift_V": -0.502, "largest_force_left_eV_per_angstrom": 0.148, "dopants": {"Ca": {"effective_coordination_number": 5.34, "oxygen_bond_angstrom": 2.382, "share_of_its_oxygens_on_Si": 0.58, "share_of_its_oxygens_on_Hf": 0.5}, "Gd": {"effective_coordination_number": 5.27, "oxygen_bond_angstrom": 2.266, "share_of_its_oxygens_on_Si": 0.54, "share_of_its_oxygens_on_Hf": 0.58}}, "Si_O_Si_bridges": 38, "oxygens_on_one_Si": 20, "O_O_bonds": 0}, "structure_from_the_learned_potentials": {"cell_angstrom": [10.5, 10.5, 29.0], "elements": "O O O O O O O O O Si O O Si Si O Si Si Si O O O O O O O Si O O O O O Si O O O O O O O O O O Si Si Si O Si O O O Si O O O Si Si O O Si Si Si O Si O Si Si O O Si O Si Si O Hf O O Hf Hf Hf O O Hf Hf O O O O Hf O O O O Hf Hf Hf Hf Hf O O O O Hf Hf O O O Hf O Hf O O O Hf Hf O O Hf O O Hf O Hf O O O Hf Hf O O O O O O Hf O O O O O O O O O O Gd Ca O Gd O O O Gd O O O Gd O Gd O Gd Ca O O", "tags": "0110111011010100010100100010011100100001110011011111110100010000010011112111221212211112112211111122211222221222112122222212122111112212221211111111111111111111111", "positions_angstrom": [[2.528, 2.356, 7.796], [10.472, 7.823, 9.848], [8.016, 7.639, 12.654], [9.384, 2.866, 5.523], [4.237, 0.719, 12.927], [0.789, 4.052, 12.505], [0.018, 8.226, 15.914], [5.701, 1.542, 8.181], [5.206, 1.591, 10.687], [1.588, 7.574, 9.973], [9.777, 0.232, 5.793], [2.388, 8.749, 10.755], [1.121, 2.605, 8.57], [9.181, 8.753, 12.538], [4.651, 5.591, 5.253], [5.046, 5.304, 8.408], [5.757, 1.38, 6.568], [9.199, 8.788, 9.619], [10.267, 6.33, 7.609], [0.955, 1.443, 12.572], [6.161, 8.542, 7.911], [0.676, 4.146, 8.413], [7.961, 7.719, 9.464], [8.3, 8.687, 6.241], [2.06, 7.514, 8.394], [2.782, 2.344, 6.177], [5.419, 2.759, 15.1], [6.246, 7.569, 5.468], [6.214, 5.723, 7.376], [3.186, 8.455, 16.639], [1.691, 6.32, 10.97], [8.759, 5.229, 16.096], [2.756, 3.814, 5.489], [6.211, 10.37, 6.094], [7.376, 2.83, 9.918], [10.495, 1.789, 7.728], [9.468, 9.701, 8.247], [2.093, 6.323, 6.084], [4.251, 1.66, 5.955], [5.869, 8.884, 10.492], [1.255, 2.368, 10.168], [2.989, 3.241, 14.602], [6.706, 8.83, 6.414], [8.045, 3.649, 6.11], [4.457, 3.737, 14.125], [4.717, 3.365, 12.574], [3.29, 5.213, 6.072], [7.709, 4.752, 11.975], [0.066, 7.928, 12.653], [5.303, 6.551, 9.464], [5.196, 1.843, 12.297], [5.208, 3.946, 9.285], [6.661, 1.686, 13.047], [9.431, 2.757, 11.332], [1.117, 7.121, 7.123], [6.498, 1.56, 14.65], [1.428, 1.684, 5.528], [7.371, 4.934, 5.281], [9.78, 4.975, 8.375], [0.515, 2.633, 11.63], [6.162, 5.963, 5.77], [6.855, 2.518, 6.133], [9.676, 9.382, 6.676], [8.59, 4.231, 7.549], [10.389, 1.69, 6.097], [6.321, 7.875, 9.365], [3.717, 4.89, 7.602], [0.492, 8.458, 6.431], [8.29, 3.803, 10.839], [9.153, 4.938, 9.88], [5.874, 2.499, 9.466], [9.488, 9.396, 15.456], [3.608, 9.012, 23.747], [1.142, 4.331, 14.457], [8.713, 3.772, 16.78], [0.003, 0.073, 20.15], [1.859, 2.611, 23.316], [1.859, 7.86, 23.314], [1.061, 8.257, 17.6], [7.111, 6.571, 23.683], [2.172, 6.03, 14.554], [3.608, 5.196, 22.216], [5.359, 7.86, 23.315], [5.484, 6.174, 17.665], [5.281, 1.312, 17.847], [5.764, 9.162, 17.477], [7.16, 5.368, 20.062], [0.112, 10.447, 22.216], [10.011, 8.092, 18.978], [2.822, 4.429, 17.141], [0.107, 3.762, 23.74], [5.358, 9.327, 21.927], [9.728, 2.052, 16.849], [8.924, 6.312, 19.487], [5.449, 6.614, 19.634], [4.148, 9.365, 14.937], [6.837, 0.273, 17.088], [8.077, 9.107, 16.251], [0.11, 6.572, 23.683], [3.61, 1.322, 23.689], [1.86, 4.076, 21.925], [6.904, 7.415, 16.872], [3.977, 9.65, 18.371], [8.861, 9.331, 21.923], [1.861, 1.349, 21.735], [8.862, 6.602, 21.729], [8.859, 2.609, 23.309], [0.11, 9.014, 23.741], [1.665, 1.117, 19.577], [7.106, 3.76, 23.736], [5.356, 1.348, 21.729], [7.11, 1.321, 23.68], [8.768, 9.732, 19.564], [2.087, 4.765, 19.018], [5.359, 6.599, 21.731], [1.858, 6.542, 18.001], [5.357, 2.61, 23.31], [8.858, 4.079, 21.922], [8.864, 1.351, 21.727], [0.108, 5.196, 22.214], [1.862, 6.598, 21.731], [7.109, 10.444, 22.214], [0.492, 2.203, 18.335], [3.609, 3.763, 23.742], [1.888, 9.984, 18.31], [7.108, 5.196, 22.214], [3.609, 10.445, 22.22], [0.14, 5.206, 19.876], [0.619, 2.672, 15.514], [5.496, 7.724, 15.359], [8.593, 0.586, 18.047], [3.606, 0.339, 20.001], [1.862, 9.324, 21.923], [8.86, 7.862, 23.311], [7.058, 10.393, 20.13], [3.609, 6.571, 23.686], [0.109, 1.321, 23.686], [5.356, 4.077, 21.92], [4.195, 8.121, 19.474], [7.11, 9.012, 23.74], [3.781, 5.288, 19.981], [10.28, 0.249, 15.906], [2.897, 2.764, 19.11], [7.751, 1.579, 15.666], [2.163, 7.48, 12.878], [9.773, 5.999, 11.832], [4.795, 5.248, 14.439], [4.191, 9.659, 11.373], [9.168, 9.694, 13.881], [4.463, 8.199, 13.056], [8.733, 6.227, 17.431], [3.654, 6.28, 16.268], [7.474, 5.978, 15.378], [3.25, 0.534, 15.908], [2.363, 9.34, 14.026], [1.512, 0.782, 14.473], [5.858, 0.14, 15.146], [6.283, 6.679, 13.498], [7.372, 7.769, 19.063], [3.626, 2.433, 16.778], [5.042, 2.329, 19.868], [9.052, 9.548, 11.078], [9.981, 5.263, 15.046]]}, "structure_after_r2SCAN": {"cell_angstrom": [10.5, 10.5, 29.0], "elements": "O O O O O O O O O Si O O Si Si O Si Si Si O O O O O O O Si O O O O O Si O O O O O O O O O O Si Si Si O Si O O O Si O O O Si Si O O Si Si Si O Si O Si Si O O Si O Si Si O Hf O O Hf Hf Hf O O Hf Hf O O O O Hf O O O O Hf Hf Hf Hf Hf O O O O Hf Hf O O O Hf O Hf O O O Hf Hf O O Hf O O Hf O Hf O O O Hf Hf O O O O O O Hf O O O O O O O O O O Gd Ca O Gd O O O Gd O O O Gd O Gd O Gd Ca O O", "tags": "0110111011010100010100100010011100100001110011011111110100010000010011112111221212211112112211111122211222221222112122222212122111112212221211111111111111111111111", "positions_angstrom": [[2.528, 2.356, 7.796], [10.488, 7.839, 9.845], [8.21, 7.703, 12.597], [9.384, 2.866, 5.523], [4.392, 0.795, 12.961], [0.954, 4.072, 12.486], [0.233, 8.388, 15.801], [5.701, 1.542, 8.181], [5.274, 1.59, 10.665], [1.603, 7.601, 9.966], [9.777, 0.232, 5.793], [2.444, 8.792, 10.674], [1.121, 2.605, 8.57], [9.33, 8.86, 12.491], [4.651, 5.591, 5.253], [5.046, 5.304, 8.408], [5.757, 1.38, 6.568], [9.218, 8.804, 9.618], [10.267, 6.33, 7.609], [0.954, 1.444, 12.527], [6.161, 8.542, 7.911], [0.676, 4.146, 8.413], [7.984, 7.729, 9.459], [8.3, 8.687, 6.241], [2.06, 7.514, 8.394], [2.782, 2.344, 6.177], [5.616, 2.899, 14.968], [6.246, 7.569, 5.468], [6.214, 5.723, 7.376], [3.346, 8.607, 16.51], [1.728, 6.349, 10.958], [8.906, 5.373, 15.934], [2.756, 3.814, 5.489], [6.211, 10.37, 6.094], [7.417, 2.876, 9.929], [10.495, 1.789, 7.728], [9.468, 9.701, 8.247], [2.093, 6.323, 6.084], [4.251, 1.66, 5.955], [5.911, 8.87, 10.502], [1.255, 2.379, 10.16], [3.149, 3.316, 14.492], [6.706, 8.83, 6.414], [8.045, 3.649, 6.11], [4.607, 3.839, 14.009], [4.843, 3.43, 12.461], [3.29, 5.213, 6.072], [7.677, 4.864, 11.951], [0.226, 8.063, 12.59], [5.324, 6.548, 9.465], [5.334, 1.9, 12.265], [5.233, 3.941, 9.263], [6.832, 1.784, 12.941], [9.47, 2.914, 11.386], [1.117, 7.121, 7.123], [6.713, 1.701, 14.556], [1.428, 1.684, 5.528], [7.371, 4.934, 5.281], [9.78, 4.975, 8.375], [0.556, 2.682, 11.633], [6.162, 5.963, 5.77], [6.855, 2.518, 6.133], [9.676, 9.382, 6.676], [8.59, 4.231, 7.549], [10.389, 1.69, 6.097], [6.348, 7.87, 9.36], [3.717, 4.89, 7.602], [0.492, 8.458, 6.431], [8.299, 3.896, 10.846], [9.158, 5.003, 9.877], [5.926, 2.51, 9.451], [9.677, 9.551, 15.379], [3.825, 9.185, 23.55], [1.308, 4.433, 14.418], [8.884, 3.929, 16.655], [0.23, 0.232, 19.978], [2.076, 2.784, 23.12], [2.077, 8.033, 23.118], [1.288, 8.425, 17.478], [7.328, 6.744, 23.486], [2.296, 6.131, 14.518], [3.825, 5.369, 22.019], [5.576, 8.032, 23.118], [5.704, 6.321, 17.518], [5.551, 1.535, 17.735], [5.931, 9.34, 17.307], [7.367, 5.526, 19.891], [0.33, 10.62, 22.019], [10.203, 8.256, 18.821], [2.884, 4.58, 17.002], [0.324, 3.935, 23.543], [5.575, 9.5, 21.73], [9.906, 2.22, 16.782], [9.116, 6.478, 19.305], [5.672, 6.796, 19.464], [4.374, 9.518, 14.826], [7.038, 0.44, 17.005], [8.282, 9.257, 16.192], [0.327, 6.745, 23.486], [3.827, 1.495, 23.492], [2.077, 4.248, 21.728], [7.091, 7.576, 16.716], [4.164, 9.812, 18.211], [9.078, 9.503, 21.726], [2.078, 1.522, 21.538], [9.079, 6.774, 21.532], [9.076, 2.782, 23.113], [0.327, 9.187, 23.544], [1.882, 1.29, 19.425], [7.323, 3.933, 23.539], [5.573, 1.52, 21.532], [7.327, 1.493, 23.483], [9.006, 9.895, 19.416], [2.262, 4.929, 18.896], [5.576, 6.771, 21.534], [2.073, 6.726, 17.934], [5.574, 2.783, 23.113], [9.076, 4.252, 21.725], [9.082, 1.524, 21.53], [0.326, 5.368, 22.018], [2.079, 6.77, 21.535], [7.326, 10.617, 22.017], [0.676, 2.413, 18.256], [3.826, 3.936, 23.546], [2.076, 10.161, 18.161], [7.325, 5.369, 22.018], [3.826, 10.618, 22.024], [0.322, 5.384, 19.72], [0.816, 2.818, 15.484], [5.674, 7.876, 15.225], [8.818, 0.765, 17.925], [3.813, 0.5, 19.823], [2.079, 9.497, 21.726], [9.078, 8.035, 23.114], [7.276, 10.522, 19.946], [3.826, 6.744, 23.49], [0.326, 1.494, 23.49], [5.574, 4.25, 21.724], [4.386, 8.268, 19.281], [7.327, 9.185, 23.543], [4.009, 5.436, 19.797], [10.454, 0.414, 15.821], [3.106, 2.939, 18.982], [7.964, 1.737, 15.568], [2.329, 7.557, 12.848], [9.892, 6.05, 11.888], [4.898, 5.36, 14.306], [4.225, 9.785, 11.29], [9.3, 9.823, 13.813], [4.599, 8.312, 12.955], [8.941, 6.39, 17.254], [3.838, 6.428, 16.182], [7.603, 6.111, 15.248], [3.513, 0.641, 15.87], [2.568, 9.471, 13.948], [1.724, 0.919, 14.418], [6.093, 0.278, 15.057], [6.393, 6.773, 13.31], [7.541, 7.902, 18.881], [3.811, 2.588, 16.708], [5.279, 2.627, 19.725], [9.116, 9.633, 11.033], [10.08, 5.365, 14.814]]}, "run_times": ["melt and quench of 2 cells with the learned potential PET-MAD, 64 runs (163 atoms): 2,271 to 5,568 s each on 4 vCPUs (AMD EPYC, Intel Xeon).", "r²SCAN relaxation in VASP, 127 runs (163 atoms): 936 to 10,244 s each on 16 vCPUs (AMD EPYC, Intel Xeon).", "HSE06 single point in VASP, 4 runs (163 atoms): 1,462 to 2,427 s each on 16 vCPUs (AMD EPYC, Intel Xeon)."]}